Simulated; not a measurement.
{"formula": "CaPdGa11", "space_group": "C2/m", "property": "orbital make-up of the electronic states", "method": {"name": "r²SCAN, with Löwdin's projections of the states", "program": "our DFT code", "known_error": "In our tests on 61 crystals, our DFT code and VASP agreed within 0.05 eV on a centre and 1 point on a share nine times in ten, but another choice of orbitals often changes a share by 10 to 60% of itself, and typically moves a centre by 0.1 eV, or by 0.3 for an early metal's d and 0.7 for a metal's p."}, "notes": ["Our DFT code projects the states on free atoms' orbitals, made orthogonal by Löwdin's method, and our own script averages over energy, so counts and shares are approximate.", "A shell's centre is the mean energy of the middle 80% of its filled states, over all its element's atoms, and its marks are the means around their 10% and 90% points. Its count includes its share of the bonds, so a formally empty shell has one too.", "Energies are from the Fermi level, and states are counted down to −12 eV, or −17 for Ga 4s and Ga 4p. A shell may have gaps between its marks, so its centre is a mean and needn't be a level. Weight in a distant band can pull a mark far out, and the centre too.", "Densities of states are of both spins, and are converged to about 5%, except beside narrow peaks and in dips. Those at the Fermi level are averaged over about 0.1 eV, so beside a steep edge they take in its tail.", "The rest of the states lies in shells that aren't named, such as most elements' outer s, or in no orbital, as between the atoms. Most metals' empty p shells aren't projected on, so their neighbours' counts and shares take in part of that weight.", "The empty d shell of Ca is projected on for the shares, and not for the counts.", "The d shell of Ca is wide enough to take in part of the neighbours' states, so its weight at the Fermi level can be too high."], "values": {"filled_shells": {"Pd 4d": {"electrons_per_atom": 9.2, "centre_eV": -3.99, "lower_mark_eV": -5.9, "upper_mark_eV": -2.2}, "Ga 4s": {"electrons_per_atom": 1.2, "centre_eV": -5.78, "lower_mark_eV": -10.3, "upper_mark_eV": -1.2}, "Ga 4p": {"electrons_per_atom": 2.0, "centre_eV": -4.16, "lower_mark_eV": -9.2, "upper_mark_eV": -0.8}}, "states_at_the_fermi_level_per_eV_per_atom": 0.31, "mean_states_per_eV_per_atom_in_ranges_from_the_fermi_level": {"−1.5 to 0 eV": 0.35, "−0.3 to 0 eV": 0.31, "0 to 0.3 eV": 0.33, "0 to 1.5 eV": 0.35}, "shares_at_the_fermi_level_percent": {"Ga 4p": 61, "Ga 4s": 25, "Ca 3d": 5, "Pd 4d": 4, "the rest": 4}, "states_at_the_fermi_level_per_eV_per_atom_of_its_element": {"Ca 3d": 0.22, "Pd 4d": 0.17, "Ga 4s": 0.092, "Ga 4p": 0.22}}, "structure": {"cell": {"a": 5.172, "b": 12.174, "c": 8.117, "beta": 111}, "sites": [["Ca", "2a", 0, 0, 0], ["Pd", "2c", 0, 0, 0.5], ["Ga", "2d", 0, 0.5, 0.5], ["Ga", "4e", 0.25, 0.25, 0], ["Ga", "8j", 0.1064, 0.3897, 0.2332], ["Ga", "8j", 0.1622, 0.1766, 0.3646]], "relaxed_in": "r²SCAN", "starting_structure": "a calculated one from the Alexandria database"}, "ground_state": {"method": "r²SCAN", "program": "our DFT code", "energy_above_hull_meV_per_atom": 135, "magnetic_order": "none"}, "notes_on_the_results": {"notes": ["Within 1.5 eV of the Fermi level the density of states, per eV and atom and averaged over about 0.1 eV, is highest (0.43) at the upper end of that range. Within 1.5 eV of the Fermi level it is lowest (0.30) at +0.05 eV."]}, "run_times": {"this_property": ["Our DFT code, r²SCAN single point with density of states, 2 runs (13 atoms, 320 k-points, 1,764-point k-mesh for the density of states): 48 s to 1.8 min each on 16 vCPUs.", "Of these, the runs added for the analysis of the shells (methods run: r²SCAN) used 13 vCPU-minutes.", "Of these, the runs added for the analysis of the Fermi level (methods run: r²SCAN) used 29 vCPU-minutes.", "A calculation may also rest on runs that weren't added for it."]}}